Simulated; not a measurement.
{"formula": "Cu2WSe4", "space_group": "P-42m", "property": "electric field gradients and quadrupole couplings", "method": {"name": "r²SCAN+rVV10", "program": "dft", "known_error": "In our tests on 74 crystals, 83 quadrupole couplings of various elements lay typically 10% from the measured ones, and within 25% four times in five, though small ones can be far off."}, "notes": ["The gradients are for atoms at rest. Vzz is the tensor's principal value of largest size. A coupling is the size of eQVzz/h, for the isotope's tabulated quadrupole moment Q (Stone, IAEA, INDC(NDS)-0833, 2021).", "Spin–orbit coupling is left out, which can move the gradients at and beside W. In our tests it moved some heavy elements' by next to nothing, and Bi's in Bi₂Se₃ by over half.", "We haven't compared a gradient at W with measurement, so the known error doesn't cover it.", "The remaining notes are on the crystal's structure and ground state.", "r²SCAN+rVV10 puts Cu's and Ag's filled d levels too high, so such a compound's gap is typically 0.6 to 1.1 eV too narrow, and can close."], "caution": "Some of these results are doubtful; see the notes after them.", "values": {"sites": {"Cu": {"Vzz_1e21_V_per_m2": 1.7, "asymmetry": 0.82, "Vzz_axis": "along c", "isotope": "63Cu", "quadrupole_coupling_size_MHz": 9.07, "highest_NQR_line_MHz": 5.02}, "W": {"Vzz_1e21_V_per_m2": 3.6, "asymmetry": 0.0}, "Se": {"Vzz_1e21_V_per_m2": -7.54, "asymmetry": 0.89}}}, "structure": {"cell": {"a": 5.511, "c": 5.514}, "sites": [["Cu", "2e", 0.5, 0, 0], ["W", "1a", 0, 0, 0], ["Se", "4n", 0.2433, 0.2433, 0.2559]], "relaxed_in": "r²SCAN+rVV10", "starting_structure": "a calculated one from the Alexandria database"}, "ground_state": {"method": "r²SCAN+rVV10", "program": "dft", "energy_above_hull_meV_per_atom": 14, "magnetic_order": "none"}, "notes_on_the_results": {"notes": ["By Löwdin's projections, Cu's d orbitals hold 9.70 electrons, and dxy + dx²−y² − (dxz + dyz)/2 − dz² is −0.01, with z along the axis of Vzz. These counts move charge from anions to cations, so they compare only between sites with like neighbours, and to about 0.03 electron. A positive imbalance makes Vzz more positive, but uneven p orbitals, which aren't counted, often outweigh it.", "Where the asymmetry is near 1, Vzz's sign and axis say little.", "The remaining notes are on the crystal's structure and ground state.", "Another structure of this formula, one from the Materials Project in space group I-42m, lies 8 meV per atom below the crystal."]}, "run_times": {"this_property": ["r²SCAN+rVV10 single point with electric field gradients (7 atoms, 250 k-points): 22 s on 4 vCPUs (AMD EPYC).", "r²SCAN+rVV10 single point (7 atoms, 250 k-points): 26 s on 4 vCPUs (AMD EPYC).", "Together these used 3.2 vCPU-minutes."]}}